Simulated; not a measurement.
{"material": "amorphous SiO₂/largely crystalline HfO₂ with an oxide layer of 50% Nd and 50% W", "family": "dipole layers between amorphous silica and largely crystalline hafnia", "design": {"dopant": "W", "codopant": "Nd", "share": 50}, "added_cations_1e14_per_cm2": {"Nd": 3.63, "W": 3.63}, "method": "Learned potentials made this structure. NEP89 quenched the two films, and PET-MAD relaxed them, and then, with every mass set to 25 u, melted the middle of the stack at 5000 K, held it at 3200 K for 4.5 ps, cooled it to 1400 K in 9 ps and then to 100 K, and relaxed it. r²SCAN in our DFT code at 500 eV (PAW, Γ point, dipole correction) then relaxed it for up to 12 steps, towards 0.12 eV/Å. Atoms tagged 0 stayed where the potentials put them, and those tagged 2 moved as one body. The undoped stacks' and crystalline oxides' values were calculated beforehand in our DFT code, with the same PAW files. A threshold shift is the vacuum step of a blank, which is the same stack with a layer of HfO₂, less this stack's. The learned potential is poor for open 4f shells, so it melted La in place of Nd, and only the DFT relaxation tells the two apart. There Nd is trivalent, with its 4f electrons held in the core, so their levels are left out of the gap.", "check_against_measurements": "This method missed its check: for six elements, differences between mean shifts were 0.32 V off, where 0.25 was allowed and predicting no change gives 0.44. That supports a large change's direction, and not its size. The other quantities are unchecked. No measured shift was compared for Nd. No measured shift was compared for W.", "limits": "There is no silicon channel, gate metal or fixed charge, and the layer was put at the interface by hand. The potentials have no explicit long-range electrostatics. PET-MAD's energies favour large dipoles more than r²SCAN's do, so it probably exaggerates differences between layers. The slab's free faces can set its gap. The melt's height is fixed by an assumed volume for each oxide, which the added thickness mostly repeats.", "note": "This is one small glass. Its step scatters from glass to glass by 0.6 to 1.2 V, depending on the layer, so only the mean of many is a prediction. A state's shares are as our DFT code divides it among the atoms, and another division would give other shares.", "caution": "Some of these results are doubtful; see the notes after them.", "zero_of_the_shifts": "The blank only adds HfO₂ to HfO₂, which should shift nothing, yet its vacuum step lies 0.26 ± 0.05 V from that of the stack with no layer, for an unknown cause. So the zero of these shifts is unsure by about that much, and those from the blank were mostly more negative than the measured ones.", "threshold_shift_of_all_cells_V": {"mean": -0.322, "standard_error": 0.081, "cells": 128, "mean_from_the_stack_with_no_layer": -0.058}, "r2SCAN": {"vacuum_step_hafnia_less_silica_eV": -0.987, "slab_gap_eV": 2.905, "highest_filled_state_shares": {"O": 0.95, "Si": 0.0, "Hf": 0.05, "Nd": 0.0, "W": 0.0}, "lowest_empty_state_shares": {"O": 0.4, "Si": 0.01, "Hf": 0.03, "Nd": 0.01, "W": 0.55}, "threshold_shift_V": -0.843, "largest_force_left_eV_per_angstrom": 0.43, "dopants": {"Nd": {"effective_coordination_number": 5.74, "oxygen_bond_angstrom": 2.423, "share_of_its_oxygens_on_Si": 0.39, "share_of_its_oxygens_on_Hf": 0.28}, "W": {"effective_coordination_number": 4.62, "oxygen_bond_angstrom": 1.84, "share_of_its_oxygens_on_Si": 0.15, "share_of_its_oxygens_on_Hf": 0.5}}, "Si_O_Si_bridges": 42, "oxygens_on_one_Si": 12, "O_O_bonds": 0}, "structure_from_the_learned_potentials": {"cell_angstrom": [10.5, 10.5, 30.0], "elements": "O O Si O O Si O O O O Si Si O Si O O Si Si Si O Si O O O Si Si O O O O Si Si O O O O Si O O O O O Si O Si Si O Si O O O O Si O O O O O O O O Si O Si Si Si O O Si O O O O O Hf O O O O O O Hf Hf Hf Hf O Hf Hf O O O O O O O Hf O Hf O O O O O O Hf O Hf Hf O O Hf O Hf O O O O O Hf Hf Hf O O Hf O O O Hf O O O Hf Hf O O Hf O O O O Hf Hf O O Nd O O Nd O O O O Nd O O W O O O O W O W O O O O O Nd W", "tags": "10011100110111100111001010010100011010000001010000110001011001111111010121122121211112211111222221211221122211222122111111112222111221221211222211111111111111111111111111", "positions_angstrom": [[0.568, 4.372, 12.181], [4.109, 6.675, 7.406], [1.584, 4.051, 7.929], [9.657, 10.262, 11.742], [6.953, 4.282, 10.987], [1.833, 4.377, 11.187], [2.352, 7.379, 5.653], [8.678, 5.124, 7.546], [4.092, 1.322, 10.47], [8.882, 3.337, 9.674], [1.629, 8.667, 6.373], [5.562, 6.225, 14.564], [1.345, 9.462, 12.879], [1.816, 9.264, 9.376], [9.897, 7.597, 12.308], [1.655, 8.47, 8.0], [7.398, 9.168, 8.462], [2.749, 8.92, 13.509], [8.11, 10.426, 11.28], [4.406, 5.762, 13.506], [3.836, 0.393, 6.231], [2.869, 3.189, 7.461], [3.55, 8.03, 12.41], [0.127, 3.354, 7.765], [3.936, 6.49, 12.124], [7.943, 5.652, 6.182], [7.91, 9.407, 5.362], [0.806, 8.655, 10.435], [6.96, 10.434, 7.542], [3.429, 9.338, 9.744], [5.672, 6.67, 7.826], [6.789, 10.482, 5.921], [5.194, 10.15, 5.681], [1.746, 0.424, 9.227], [3.655, 10.232, 13.922], [5.534, 3.272, 6.587], [0.14, 8.94, 11.89], [0.074, 8.82, 5.885], [6.182, 8.06, 8.521], [6.534, 6.389, 6.494], [7.602, 4.289, 5.31], [2.514, 9.981, 5.979], [3.943, 3.288, 6.232], [5.078, 2.522, 12.728], [9.007, 8.393, 6.088], [3.818, 0.301, 15.456], [3.984, 0.674, 7.836], [2.973, 6.073, 6.4], [8.116, 2.613, 7.213], [3.692, 1.853, 5.477], [7.655, 1.477, 11.126], [1.673, 4.254, 9.579], [9.042, 3.619, 8.061], [3.614, 4.779, 5.578], [7.008, 1.477, 5.277], [5.2, 6.324, 11.11], [8.846, 6.849, 5.535], [2.663, 5.738, 11.503], [8.659, 3.367, 12.567], [8.65, 8.45, 7.686], [5.913, 5.393, 8.794], [3.412, 0.442, 9.322], [7.281, 9.517, 12.391], [8.083, 3.084, 11.093], [4.164, 2.628, 11.436], [5.658, 4.973, 10.323], [2.475, 8.055, 14.837], [4.512, 3.847, 10.407], [7.038, 2.917, 6.047], [7.831, 9.653, 9.906], [1.665, 5.462, 7.151], [2.6, 3.027, 11.857], [0.45, 6.023, 24.717], [8.312, 6.06, 17.301], [0.102, 7.96, 20.402], [8.09, 7.764, 22.708], [5.37, 0.769, 22.903], [8.684, 4.192, 19.312], [8.135, 2.512, 24.662], [4.164, 9.619, 21.068], [0.445, 2.523, 24.722], [1.618, 0.457, 17.73], [8.139, 6.257, 19.386], [8.997, 8.054, 16.737], [3.276, 7.813, 20.477], [0.443, 9.526, 24.723], [6.843, 4.264, 24.29], [5.841, 8.963, 18.0], [9.571, 10.082, 16.882], [2.581, 6.031, 17.253], [6.546, 2.12, 20.398], [6.925, 7.726, 18.921], [8.091, 4.262, 22.704], [8.135, 9.509, 24.668], [5.37, 4.269, 22.9], [1.592, 7.774, 24.294], [0.12, 0.771, 22.906], [8.056, 0.601, 20.412], [2.84, 7.78, 22.707], [3.747, 2.494, 20.955], [6.547, 10.438, 19.08], [8.09, 0.761, 22.71], [5.37, 7.772, 22.902], [7.287, 1.379, 16.731], [2.973, 4.321, 20.529], [0.118, 7.774, 22.907], [4.254, 2.52, 23.189], [6.841, 7.764, 24.293], [0.283, 4.61, 17.827], [9.931, 6.636, 15.618], [1.59, 0.774, 24.297], [8.14, 6.008, 24.663], [9.506, 2.518, 23.191], [8.906, 1.362, 18.774], [5.694, 2.517, 24.717], [2.886, 9.525, 24.667], [6.609, 5.371, 20.28], [9.539, 1.537, 14.961], [7.482, 3.754, 20.842], [2.95, 7.922, 16.758], [10.334, 2.902, 19.299], [9.208, 2.379, 21.066], [4.093, 8.044, 18.591], [2.782, 0.584, 20.626], [2.841, 4.272, 22.704], [2.891, 6.024, 24.658], [2.888, 2.527, 24.666], [9.508, 6.018, 23.191], [10.49, 4.333, 14.939], [9.312, 9.586, 20.991], [4.019, 5.997, 21.072], [9.504, 9.521, 23.194], [6.839, 0.764, 24.294], [3.432, 0.664, 18.625], [5.697, 6.018, 24.714], [4.258, 6.021, 23.185], [9.424, 6.363, 20.978], [0.12, 4.269, 22.906], [1.137, 3.888, 20.358], [1.705, 9.287, 20.536], [1.595, 4.271, 24.292], [4.253, 9.521, 23.192], [5.693, 9.517, 24.72], [2.841, 0.778, 22.71], [1.059, 2.588, 14.044], [1.526, 9.012, 17.52], [2.82, 3.786, 15.627], [9.314, 5.624, 13.174], [7.091, 8.678, 16.355], [4.716, 6.31, 15.993], [8.854, 8.797, 14.593], [9.656, 7.801, 18.658], [5.391, 2.017, 18.256], [6.741, 0.303, 14.554], [6.876, 5.311, 14.431], [9.66, 4.922, 16.532], [4.313, 9.523, 16.412], [1.662, 6.735, 20.092], [2.282, 0.808, 15.837], [3.622, 3.929, 18.502], [7.172, 9.168, 14.214], [1.116, 1.23, 19.603], [9.068, 1.312, 16.685], [8.569, 3.499, 16.479], [0.281, 2.052, 17.304], [5.432, 3.911, 16.626], [5.922, 7.792, 14.152], [4.767, 1.538, 15.766], [6.44, 2.785, 14.55], [3.761, 4.678, 16.792]]}, "structure_after_r2SCAN": {"cell_angstrom": [10.5, 10.5, 30.0], "elements": "O O Si O O Si O O O O Si Si O Si O O Si Si Si O Si O O O Si Si O O O O Si Si O O O O Si O O O O O Si O Si Si O Si O O O O Si O O O O O O O O Si O Si Si Si O O Si O O O O O Hf O O O O O O Hf Hf Hf Hf O Hf Hf O O O O O O O Hf O Hf O O O O O O Hf O Hf Hf O O Hf O Hf O O O O O Hf Hf Hf O O Hf O O O Hf O O O Hf Hf O O Hf O O O O Hf Hf O O Nd O O Nd O O O O Nd O O W O O O O W O W O O O O O Nd W", "tags": "10011100110111100111001010010100011010000001010000110001011001111111010121122121211112211111222221211221122211222122111111112222111221221211222211111111111111111111111111", "positions_angstrom": [[0.437, 4.737, 12.047], [4.109, 6.675, 7.406], [1.584, 4.051, 7.929], [9.497, 10.472, 11.717], [6.986, 4.433, 11.069], [1.75, 4.602, 11.132], [2.352, 7.379, 5.653], [8.678, 5.124, 7.546], [3.862, 1.481, 10.426], [8.841, 3.394, 9.647], [1.629, 8.667, 6.373], [5.421, 6.364, 14.47], [1.201, 9.558, 12.66], [1.677, 9.363, 9.325], [9.609, 7.811, 12.2], [1.655, 8.47, 8.0], [7.398, 9.168, 8.462], [2.601, 9.07, 13.317], [7.954, 10.565, 11.223], [4.291, 5.896, 13.386], [3.836, 0.393, 6.231], [2.869, 3.189, 7.461], [3.52, 8.205, 12.288], [0.127, 3.354, 7.765], [3.891, 6.664, 12.011], [7.943, 5.652, 6.182], [7.91, 9.407, 5.362], [0.533, 8.818, 10.282], [6.96, 10.434, 7.542], [3.259, 9.457, 9.801], [5.672, 6.67, 7.826], [6.789, 10.482, 5.921], [5.194, 10.15, 5.681], [1.632, 0.509, 9.065], [3.39, 10.442, 13.742], [5.534, 3.272, 6.587], [-0.072, 9.098, 11.766], [0.074, 8.82, 5.885], [6.182, 8.06, 8.521], [6.534, 6.389, 6.494], [7.602, 4.289, 5.31], [2.514, 9.981, 5.979], [3.943, 3.288, 6.232], [4.915, 2.607, 12.689], [9.007, 8.393, 6.088], [3.396, 0.528, 15.276], [3.984, 0.674, 7.836], [2.973, 6.073, 6.4], [8.116, 2.613, 7.213], [3.692, 1.853, 5.477], [7.473, 1.602, 11.012], [1.641, 4.324, 9.546], [9.042, 3.619, 8.061], [3.614, 4.779, 5.578], [7.008, 1.477, 5.277], [5.213, 6.454, 11.066], [8.846, 6.849, 5.535], [2.638, 5.941, 11.321], [8.827, 3.347, 12.406], [8.65, 8.45, 7.686], [5.913, 5.393, 8.794], [3.285, 0.53, 9.286], [7.036, 9.733, 12.285], [8.04, 3.142, 11.033], [3.993, 2.758, 11.424], [5.651, 5.059, 10.347], [2.28, 8.177, 14.608], [4.501, 3.949, 10.428], [7.038, 2.917, 6.047], [7.821, 9.702, 9.884], [1.665, 5.462, 7.151], [2.447, 3.247, 11.84], [-0.065, 6.379, 24.418], [7.885, 6.466, 17.019], [-0.372, 8.278, 20.176], [7.576, 8.12, 22.409], [4.855, 1.125, 22.604], [8.247, 4.542, 19.014], [7.62, 2.869, 24.364], [3.642, 9.976, 20.778], [-0.07, 2.879, 24.423], [0.989, 0.666, 17.428], [7.663, 6.601, 19.099], [8.814, 8.433, 16.465], [2.794, 8.153, 20.198], [-0.072, 9.882, 24.425], [6.328, 4.62, 23.991], [5.463, 9.254, 17.778], [9.375, 10.485, 16.752], [2.234, 6.275, 16.99], [6.062, 2.484, 20.088], [6.436, 8.094, 18.875], [7.576, 4.618, 22.406], [7.62, 9.866, 24.37], [4.855, 4.625, 22.601], [1.078, 8.13, 23.996], [-0.395, 1.127, 22.607], [7.559, 0.939, 20.153], [2.325, 8.136, 22.409], [3.251, 2.824, 20.654], [6.036, 10.768, 18.854], [7.575, 1.117, 22.411], [4.855, 8.128, 22.603], [6.806, 1.59, 16.583], [2.493, 4.667, 20.234], [-0.397, 8.13, 22.609], [3.74, 2.876, 22.89], [6.326, 8.121, 23.994], [-0.194, 4.981, 17.476], [9.457, 6.904, 15.254], [1.076, 1.13, 23.999], [7.625, 6.364, 24.364], [8.991, 2.874, 22.893], [8.423, 1.708, 18.53], [5.179, 2.873, 24.418], [2.371, 9.881, 24.369], [6.106, 5.649, 19.886], [8.949, 1.818, 14.738], [7.016, 4.098, 20.526], [2.562, 8.177, 16.562], [9.87, 3.243, 19.018], [8.721, 2.726, 20.78], [3.683, 8.335, 18.354], [2.239, 0.926, 20.321], [2.326, 4.628, 22.405], [2.376, 6.38, 24.359], [2.373, 2.883, 24.367], [8.993, 6.374, 22.892], [9.947, 4.572, 14.686], [8.827, 9.934, 20.715], [3.54, 6.342, 20.779], [8.989, 9.877, 22.896], [6.324, 1.12, 23.996], [2.846, 0.927, 18.324], [5.182, 6.374, 24.415], [3.743, 6.377, 22.887], [8.915, 6.682, 20.711], [-0.395, 4.625, 22.607], [0.663, 4.222, 20.066], [1.198, 9.615, 20.23], [1.08, 4.628, 23.994], [3.738, 9.877, 22.894], [5.178, 9.873, 24.422], [2.326, 1.134, 22.412], [0.409, 2.856, 13.664], [1.025, 9.162, 17.192], [2.482, 4.066, 15.353], [8.998, 5.824, 12.927], [6.872, 9.002, 16.226], [4.521, 6.472, 15.853], [8.625, 9.348, 14.463], [9.199, 8.14, 18.43], [4.796, 2.242, 18.082], [6.248, 0.512, 14.396], [6.717, 5.406, 14.328], [9.108, 5.225, 16.251], [3.938, 9.751, 16.204], [1.182, 7.054, 19.821], [1.825, 0.945, 15.594], [3.158, 4.165, 18.256], [6.894, 9.444, 14.118], [0.564, 1.521, 19.307], [8.592, 1.65, 16.496], [8.073, 3.738, 16.314], [-0.178, 2.415, 17.021], [5.065, 4.075, 16.502], [5.857, 7.896, 14.046], [4.292, 1.774, 15.675], [6.031, 2.928, 14.62], [3.402, 4.919, 16.551]]}, "notes_on_the_results": {"known_limit": "Where our DFT code holds a lanthanide's 4f shell in the core, it uses pslibrary's PAW files with an added f projector. That projector was set by agreement with VASP, so a repeat in VASP isn't wholly independent. "}, "run_times": ["melt and quench of 2 cells with the learned potential PET-MAD, 64 runs (170 atoms): 2,180 to 5,684 s each on 4 vCPUs (AMD EPYC, Intel Xeon).", "r²SCAN relaxation in our DFT code, 128 runs (170 atoms): 143 to 1,262 s each on 16 vCPUs (AMD EPYC, Intel Xeon).", "HSE06 single point in our DFT code, 4 runs (170 atoms): 430 to 771 s each on 16 vCPUs (AMD EPYC, Intel Xeon)."]}